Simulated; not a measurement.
{"formula": "MnNi7As2", "space_group": "I4/mmm", "property": "magnetocrystalline anisotropy and orbital moments", "method": {"name": "r²SCAN with spin–orbit coupling, in the projected form, by second variation, summed by tetrahedra", "program": "dft", "known_error": "On 20 ferromagnetic metals in our tests, given their measured structures and orders, it had the measured easy direction for 16 and the anisotropy constant within a factor of two for 10, but another order can reverse its sign. r²SCAN has no unique form for spins that can tilt. On 60 random magnets with small cells, in the DFT code but with smearing, older PAW data and coarser k-meshes, the spin–orbit part in its multicollinear form, which we trust less, differed from the projected form's by a median of 21%, and had the other sign for 6. In the projected form, second variation came within 10% of self-consistent runs for 56 of the 58 of those that had both."}, "notes": ["The anisotropy is for 0 K, and includes the dipolar energy. We haven't tested the orbital moments against measurements.", "An element's sites are numbered as they come in the structure.", "The remaining notes are on the crystal's structure and ground state.", "r²SCAN can give a metal moments that are too large, or that the real one lacks, and can choose the wrong order."], "values": {"anisotropy_constant_MJ_per_m3": -0.26, "anisotropy_energy_meV_per_magnetic_atom": -0.2, "easy_plane_at_right_angles_to": "c", "direction_is_clear_of_the_k_point_error": true, "orbital_moments_μB": {"spins along c": {"Mn": 0.015, "Ni1": 0.034, "Ni3": 0.01}, "spins along a": {"Mn": 0.015, "Ni1": 0.028, "Ni3": 0.01}}}, "structure": {"cell": {"a": 3.624, "c": 18.891}, "sites": [["Mn", "2a", 0, 0, 0], ["Ni", "2b", 0, 0, 0.5], ["Ni", "4d", 0, 0.5, 0.25], ["Ni", "8g", 0, 0.5, 0.0932], ["As", "4e", 0, 0, 0.3293]], "relaxed_in": "r²SCAN", "starting_structure": "a calculated one from the Alexandria database"}, "ground_state": {"method": "r²SCAN", "program": "dft", "energy_above_hull_meV_per_atom": 49, "magnetic_order": "antiferromagnetic"}, "notes_on_the_results": {"notes": ["In the calculated order, spins are parallel out to 8.10 Å, and opposed in all of the Mn–Mn pairs at 9.79 Å and in none at 10.25 Å. The real crystal's pattern can be another.", "Spin–orbit coupling is added to the collinear state by second variation. In r²SCAN the spin moments within atomic spheres are Mn ±3.68, Ni1 ±0.51, Ni3 ±0.28 μB. The magnetic atoms are taken to be those of Mn.", "The spins lie in the plane at right angles to c. Along c they cost 0.205 meV per magnetic atom more, so K = −0.264 MJ/m³, to within about 0.037 from the k-points and how they are summed.", "In meV per magnetic atom, the energy along a less that along c is made of −0.027 from spin–orbit coupling in second variation with smearing, −0.002 from removing the smearing and −0.176 from the dipolar fields between the atoms (without a sample's shape). Half the change in each element's spin–orbit energy is Mn +0.026, Ni −0.072, As +0.018. That splits what two elements cause together equally between them, and would add up to the first part if second order were exact.", "Orbital moments are means over a site's atoms, projected on orthogonalised (Löwdin) atomic orbitals, in second variation, and positive where parallel to the atom's spin.", "The dipolar part is summed over the spin density of the run without spin–orbit coupling. It leaves out each atom's field on itself, taking an atom to be all the points that lie nearest to it.", "In its projected form, r²SCAN sees the spin density only along the direction that is being tested, so a tilt of the spins away from that direction has no exchange field.", "The finest k-mesh has 1,296 points. The directions' energies are summed on it by tetrahedra, which have no smearing but converge more slowly with the k-mesh. The density, the spin and orbital moments and the elements' shares have a Gaussian smearing of 0.1 eV. The PAW data and the cutoff, of 528 eV, are the defaults of the DFT code."]}, "run_times": {"this_property": ["r²SCAN single point (20 atoms, 162 k-points, spin-polarised): 24 s on 8 vCPUs (AMD EPYC).", "NumPy and SciPy, dipolar sum over the spin density: 6 s on 8 vCPUs (AMD EPYC).", "r²SCAN single point with force-theorem magnetic anisotropy, continued from the converged state, 2 runs (20 atoms, 162 k-points, spin-polarised): 2.0 min and 3.8 min (1,296-point k-mesh for the non-self-consistent bands) on 8 vCPUs (AMD EPYC).", "Together these used 50 vCPU-minutes."]}}